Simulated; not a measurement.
{"formula": "MnGa4Al", "space_group": "I4/mcm", "property": "relaxed structure and formation energy", "method": {"name": "r²SCAN", "program": "dft", "known_error": "On magnetic metals in our tests, it missed measured formation enthalpies by 0.08 eV per atom and volumes by 2% on average. Its competing phases and elements may have used one too. Put on one zero, their energies agreed within 0.13 meV per atom in nine of ten, but about one magnetic run in fifty ended in another state."}, "notes": ["A learned potential took the relaxation's first steps, and DFT finished it. No distortion of lower symmetry was looked for, except any that an order of spins or orbitals brings, so the crystal may be unstable against one.", "The hull is built from a list of measured and predicted phases of these elements, in the same method. Most of those were relaxed by a learned potential and then loosely by DFT, which in a few left the potential's cell as it was.", "In our tests the cohesive energies of 22 transition metals missed by 0.4 eV per atom on average, and a compound carries its elements' errors in proportion.", "The states at the Fermi level are averaged over about 0.1 eV.", "Our list of phases has no other structure of this formula, so none was compared.", "r²SCAN can give a metal moments that are too large, or that the real one lacks, and can choose the wrong order."], "values": {"formation_energy_eV_per_atom": -0.045, "energy_above_hull_meV_per_atom": 83, "cohesive_energy_eV_per_atom": 3.07, "band_gap_eV": 0.0, "states_at_fermi_level_per_eV_per_atom": 0.41, "unenhanced_sommerfeld_coefficient_mJ_per_K2_per_mol_of_atoms": 0.96, "density_g_per_cm3": 6.02, "volume_Å3_per_atom": 16.58, "magnetic_order": "antiferromagnetic", "kind_of_order_is_decided_in_this_method": true, "net_moment_μB_per_formula_unit": 0.0, "dimensions_of_bonding": 3, "is_polar": false, "nearest_neighbours_Å": {"Mn–Al": 2.46, "Mn–Ga": 2.62}, "neighbours": {"Mn": "2 Al at 2.46 Å and 8 Ga at 2.62 Å", "Ga": "2 Mn at 2.62 Å, 5 Ga at 2.70 to 2.93 Å and 2 Al at 2.77 Å", "Al": "2 Mn at 2.46 Å (180° apart) and 8 Ga at 2.77 Å"}, "lowest_mixture_of_other_formulas": [{"formula": "MnGa4", "space_group": "Im-3m", "share_of_atoms": 0.583, "formation_energy_eV_per_atom": -0.14, "structure_is_from": "the Materials Project"}, {"formula": "Mn3Al10", "space_group": "P6_3/mmc", "share_of_atoms": 0.217, "formation_energy_eV_per_atom": -0.214, "structure_is_from": "the Materials Project"}, {"formula": "Ga", "share_of_atoms": 0.2}], "energy_above_that_mixture_meV_per_atom": 83}, "structure": {"cell": {"a": 6.353, "c": 9.857}, "sites": [["Mn", "4a", 0, 0, 0.25], ["Ga", "16l", 0.1581, 0.6581, 0.1418], ["Al", "4c", 0, 0, 0]], "relaxed_in": "r²SCAN", "before_relaxation": {"source": "a calculated one from the Alexandria database", "space_group": "I4/mcm", "cell": {"a": 6.354, "c": 9.825}, "sites": [["Mn", "4a", 0, 0, 0.25], ["Ga", "16l", 0.1571, 0.6571, 0.1431], ["Al", "4c", 0, 0, 0]]}}, "notes_on_the_results": {"notes": ["The formation energy is relative to antiferromagnetic δ-Mn (lower in r²SCAN than its usual form), α-Ga and fcc Al."]}, "run_times": {"relaxation_and_ground_state": ["The learned potential PET-OMat, first guess at the structure, which DFT may not use (12 atoms): 10 s on 4 vCPUs (AMD EPYC).", "r²SCAN single point, 7 runs: from 7 s (12 atoms, 245 k-points, spin-polarised, light settings) to 71 s (24 atoms, 216 k-points, spin-polarised) on 4 vCPUs, summing to 3.6 min.", "r²SCAN single point, 5 runs (spin-polarised): from 10 s to 18 s (both of those: 24 atoms, 128 k-points, light settings) on 16 vCPUs, summing to 68 s.", "r²SCAN relaxation, 3 runs (spin-polarised): from 40 s (12 atoms, 200 k-points, 8 steps) to 56 s (12 atoms, 200 k-points, 6 steps) on 4 vCPUs, summing to 2.3 min.", "r²SCAN relaxation (24 atoms, 216 k-points, spin-polarised, 4 steps): 24 s on 16 vCPUs (AMD EPYC).", "r²SCAN single point with band energies (24 atoms, 216 k-points, bands at 65 k-points, spin-polarised): 4 s on one H100 GPU.", "Together these used 49 vCPU-minutes and 4 s of an H100."]}}